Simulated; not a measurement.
{"series": "Capture at the levels of Na_In in zinc-blende InP", "what_changes": "the charge", "about": "These values are gathered from the members' own records, and the series may have further members that aren't given here. A pair of members is compared in the methods that have both. The methods disagree on it if two put it in opposite orders, each by more than any stated margin, and it's otherwise too close to tell if one is within that margin. Signs are counted likewise. A percentage is null where the mean size is within the margin. Agreement between methods doesn't show that they're right.", "quantities": [{"quantity": "the level above the valence band, in eV", "methods_and_checks": ["DFT, in supercells of 120 to 224 sites, with the screened hybrid HSE06, r²SCAN with 1/ε∞ of exact exchange (DD-r²SCAN), the middle-range hybrid HISS and plain r²SCAN. Each has its own band edges and its own curves, along the line between the two charges' minima. A small v is a vacancy. HSE06's levels passed their lab check, missing 55 measured ones, mostly in Si, Ge and GaN, by 0.13 eV on average (10% of the gap), while HISS's and r²SCAN's failed it. HSE06's differences within a host missed by 0.14 eV, nearly their own mean size, its only three in oxides were about 0.4 eV too shallow, and no gate oxide or silicon nitride was checked."], "members": [{"member": "(0/-1)", "note": "Its own record has further notes. It's outside the gap in r²SCAN.", "DD-r²SCAN": 0.16, "HISS": 0.31, "r²SCAN": -0.1}, {"member": "(-1/-2)", "HSE06": 0.52, "DD-r²SCAN": 0.56, "HISS": 0.71}]}, {"quantity": "the mean of the two charges' relaxation energies, in eV", "methods_and_checks": ["DFT, in supercells of 120 to 224 sites, with the screened hybrid HSE06, r²SCAN with 1/ε∞ of exact exchange (DD-r²SCAN), the middle-range hybrid HISS and plain r²SCAN. Each has its own band edges and its own curves, along the line between the two charges' minima. A small v is a vacancy. These missed their lab check: 20 in HSE06, mostly in GaN, were too large by 0.17 eV on average (53% of their mean), as an offset and not a factor, though changes within a host were good to 28%."], "members": [{"member": "(0/-1)", "note": "Its own record has further notes. HSE06's, DD-r²SCAN's and r²SCAN's rest on an extended curve. In HISS the relaxation energy of Na_In(0) is from a calculated point that the curves leave out, where the carrier has partly spread.", "HISS": 1.22}, {"member": "(-1/-2)", "note": "HSE06's, DD-r²SCAN's, HISS's and r²SCAN's rest on an extended curve.", "HISS": 0.37}]}, {"quantity": "the classical barrier to capturing an electron, in eV, where the level is in the gap and the curves give one under 2.5", "methods_and_checks": ["DFT, in supercells of 120 to 224 sites, with the screened hybrid HSE06, r²SCAN with 1/ε∞ of exact exchange (DD-r²SCAN), the middle-range hybrid HISS and plain r²SCAN. Each has its own band edges and its own curves, along the line between the two charges' minima. A small v is a vacancy. These missed their lab check: half of 16 in HSE06 were 0.12 to 2.3 eV where the measured activation energy is under 0.09, so a high one doesn't show that the real capture is slow."], "members": [{"member": "(0/-1)", "note": "Its own record has further notes. DD-r²SCAN's rests on an extended curve."}, {"member": "(-1/-2)", "note": "HSE06's, DD-r²SCAN's and r²SCAN's rest on an extended curve."}]}, {"quantity": "the classical barrier to capturing a hole, in eV, where the level is in the gap and the curves give one under 2.5", "methods_and_checks": ["DFT, in supercells of 120 to 224 sites, with the screened hybrid HSE06, r²SCAN with 1/ε∞ of exact exchange (DD-r²SCAN), the middle-range hybrid HISS and plain r²SCAN. Each has its own band edges and its own curves, along the line between the two charges' minima. A small v is a vacancy. These missed their lab check: half of 16 in HSE06 were 0.12 to 2.3 eV where the measured activation energy is under 0.09, so a high one doesn't show that the real capture is slow."], "members": [{"member": "(0/-1)", "note": "Its own record has further notes. HSE06's and DD-r²SCAN's rest on an extended curve."}, {"member": "(-1/-2)", "note": "HSE06's, DD-r²SCAN's, HISS's and r²SCAN's rest on an extended curve.", "HSE06": 0.07}]}]}